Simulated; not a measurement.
{"series": "Interstitials at the perfect 60° dislocation (Al core) in AlAs", "what_changes": "the defect", "about": "These values are gathered from the members' own records, and the series may have further members that aren't given here. A pair of members is compared in the methods that have both. The methods disagree on it if two put it in opposite orders, each by more than any stated margin, and it's otherwise too close to tell if one is within that margin. Signs are counted likewise. A percentage is null where the mean size is within the margin. Agreement between methods doesn't show that they're right.", "quantities": [{"quantity": "the binding energy at the best place found, with the Fermi level at mid-gap unless a note says otherwise, in eV (positive for attraction)", "methods_and_checks": ["Plane-wave PAW DFT, on periodic arrays of dislocations 1 to 4 nm apart. r²SCAN relaxed the structures, and the other methods are single points. This kind of calculation missed its small check against measurements. In Si, r²SCAN binds neutral O 44% and neutral B 90% more strongly than measured, and neutral Au 53% more weakly, though measurements average over sites. A weaker check of sites, mostly against images of nitride alloys, passed with 9 of 10: in eight cases in GaN, AlN and diamond (four from one experiment) r²SCAN puts the solute on the observed side of the core, as its size alone would, and in GaN it picks the dislocation that gathers more Al, but not the one that gathers more Mg. Binding energies in other hosts, and the charge levels, are unchecked."], "members": [{"member": "H", "note": "Its charge is 0 at the core and −1 in the perfect crystal.", "r²SCAN": 1.57, "HSE06": 1.56, "dielectric-dependent r²SCAN hybrid": 1.65}, {"member": "Li", "note": "Its charge is +1 at the core and +1 in the perfect crystal. Its record lists doubts.", "r²SCAN": -0.05, "HSE06": -0.06, "dielectric-dependent r²SCAN hybrid": -0.05}, {"member": "Be", "note": "Its charge is 0 at the core and +2 in the perfect crystal. Its record lists doubts.", "r²SCAN": 1.26, "HSE06": 1.11, "dielectric-dependent r²SCAN hybrid": 1.1}, {"member": "O", "r²SCAN": 3.9, "HSE06": 3.75, "dielectric-dependent r²SCAN hybrid": 3.94}, {"member": "F", "note": "Its charge is 0 at the core and −1 in the perfect crystal.", "r²SCAN": 1.88, "HSE06": 1.91, "dielectric-dependent r²SCAN hybrid": 1.98}, {"member": "Ni", "r²SCAN": 1.07, "HSE06": 0.9, "dielectric-dependent r²SCAN hybrid": 1.0}, {"member": "Cu", "note": "Its charge is −1 at the core and +1 in the perfect crystal. Its record lists doubts.", "r²SCAN": 0.74, "HSE06": 0.37, "dielectric-dependent r²SCAN hybrid": 0.55}, {"member": "Zn", "note": "Its charge is 0 at the core and +2 in the perfect crystal. Its record lists doubts.", "r²SCAN": 1.67, "HSE06": 1.38, "dielectric-dependent r²SCAN hybrid": 1.5}], "agreement": {"margin": 0.03, "all methods": {"on_each_member's_sign": {"agree": 8, "disagree": 0}, "on_each_pair's_order": {"agree": 27, "disagree": 1}}, "HSE06 against r²SCAN": {"on_each_member's_sign": {"agree": 8, "disagree": 0}, "on_each_pair's_order": {"agree": 27, "disagree": 1}, "mean_difference": -0.14, "mean_absolute_difference_as_percent_of_the_mean_size": 9.7, "mean_absolute_difference_in_changes_between_members_as_percent_of_their_mean_size": 13.2}, "dielectric-dependent r²SCAN hybrid against r²SCAN": {"on_each_member's_sign": {"agree": 8, "disagree": 0}, "on_each_pair's_order": {"agree": 27, "disagree": 1}, "mean_difference": -0.0462, "mean_absolute_difference_as_percent_of_the_mean_size": 6.7, "mean_absolute_difference_in_changes_between_members_as_percent_of_their_mean_size": 11.1}}}]}